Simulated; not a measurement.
{"formula": "Be2Si2AsP3", "space_group": "C2", "property": "Seebeck coefficient against doping and temperature", "of": {"carriers": "electrons"}, "method": {"name": "Boltzmann equation at a constant relaxation time, on HSE06's bands with spin–orbit coupling, as our own script fitted them to its levels and r²SCAN's", "program": "The DFT code and BoltzTraP2 26.3.1"}, "notes": ["BoltzTraP2 interpolated the bands from 616 k-points that symmetry leaves distinct, and misses further points near the edges by about 2 meV.", "Each mass is that of one parabolic band with as many electrons and the same conductivity or Seebeck coefficient.", "The values without an axis are for grains of all orientations side by side. In so low a symmetry the axes are the conductivity's principal ones, which are found anew at each doping and temperature.", "While one sign of carrier conducts, the coefficient depends on how the relaxation time changes with energy, and not on its length. The second set of values has scattering in proportion to the density of states, which in doped crystals missed measurements by more, nearly always falling short, and sometimes had the wrong sign.", "Doping only moves the Fermi level in the static crystal's bands, which is crude at 10²¹ per cm³. Phonon drag and polarons are left out, and whether the crystal can be so doped or so heated isn't calculated.", "The remaining notes are on the crystal's structure and ground state.", "The gap in r²SCAN is typically 20 to 30% too narrow, by our tests."], "caution": "Some of these results are doubtful; see the notes after them.", "values": {"net_doping_per_cm3": [1e+18, 1e+19, 1e+20, 1e+21], "seebeck_coefficient_microvolt_per_K": {"300 K": [-383, -202, -93, -35], "600 K": [-518, -326, -166, -68], "900 K": [-600, -404, -225, -99]}, "seebeck_coefficient_with_scattering_by_density_of_states_microvolt_per_K": {"300 K": [-308, -129, -40, -13], "600 K": [-416, -225, -83, -28], "900 K": [-489, -294, -128, -44]}, "seebeck_coefficient_by_axis_microvolt_per_K": {"best conducting": {"300 K": [-379, -196, -77, -37], "600 K": [-496, -303, -143, -72], "900 K": [-570, -375, -200, -104]}, "second": {"300 K": [-387, -209, -105, -37], "600 K": [-536, -344, -182, -72], "900 K": [-620, -423, -241, -104]}, "third": {"300 K": [-386, -208, -106, -27], "600 K": [-538, -346, -183, -57], "900 K": [-621, -425, -240, -86]}}, "conductivity_over_relaxation_time_1e18_per_ohm_m_s": {"300 K": [0.074, 0.71, 6.5, 54], "600 K": [0.067, 0.67, 6.4, 54], "900 K": [0.063, 0.63, 6.1, 54]}, "conductivity_over_relaxation_time_by_axis_1e18_per_ohm_m_s": {"best conducting": {"300 K": [0.11, 1.1, 8.6, 60], "600 K": [0.094, 0.92, 7.8, 60], "900 K": [0.078, 0.77, 7.0, 59]}, "second": {"300 K": [0.055, 0.54, 5.6, 59], "600 K": [0.056, 0.56, 5.8, 59], "900 K": [0.057, 0.57, 5.8, 58]}, "third": {"300 K": [0.052, 0.5, 5.3, 43], "600 K": [0.052, 0.52, 5.5, 44], "900 K": [0.054, 0.55, 5.5, 44]}}, "undoped_seebeck_coefficient_microvolt_per_K": {"900 K": -27}, "undoped_seebeck_coefficient_with_scattering_by_density_of_states_microvolt_per_K": {"900 K": -528}, "undoped_seebeck_coefficient_by_axis_microvolt_per_K": {"best conducting": {"900 K": -90}, "second": {"900 K": 25}, "third": {"900 K": -2}}, "undoped_conductivity_over_relaxation_time_1e18_per_ohm_m_s": {"900 K": 0.00028}, "undoped_conductivity_over_relaxation_time_by_axis_1e18_per_ohm_m_s": {"best conducting": {"900 K": 0.00032}, "second": {"900 K": 0.00027}, "third": {"900 K": 0.00025}}, "undoped_carriers_of_each_sign_per_cm3": {"900 K": 2400000000000000.0}, "fermi_level_above_the_conduction_band_bottom_eV": {"300 K": [-0.05, 0.02, 0.15, 0.43], "600 K": [-0.16, -0.04, 0.12, 0.42], "900 K": [-0.31, -0.13, 0.08, 0.41]}, "conductivity_mass_in_electron_masses": {"300 K": [0.38, 0.4, 0.43, 0.52], "600 K": [0.42, 0.42, 0.44, 0.52], "900 K": [0.45, 0.45, 0.46, 0.53]}, "seebeck_mass_in_electron_masses": {"300 K": [0.42, 0.45, 0.71, 1.2], "600 K": [0.6, 0.62, 0.77, 1.2], "900 K": [0.76, 0.77, 0.86, 1.2]}, "highest_power_factor_over_relaxation_time_1e10_W_per_m_K2_s": {"300 K": 6.5, "600 K": 25, "900 K": 52}, "doping_at_that_power_factor_per_cm3": {"300 K": 1e+21, "600 K": 1e+21, "900 K": 1e+21}, "seebeck_coefficient_at_that_power_factor_microvolt_per_K": {"300 K": -35, "600 K": -68, "900 K": -99}, "with_a_coefficient_of_at_least_100_microvolt_per_K": {"highest_power_factor_over_relaxation_time_1e10_W_per_m_K2_s": {"300 K": 5.3, "600 K": 23, "900 K": 52}, "doping_at_that_power_factor_per_cm3": {"300 K": 8e+19, "600 K": 4e+20, "900 K": 1e+21}, "seebeck_coefficient_at_that_power_factor_microvolt_per_K": {"300 K": -101, "600 K": -100, "900 K": -100}}, "gap_of_these_bands_eV": 1.63}, "structure": {"cell": {"a": 11.519, "b": 5.168, "c": 5.174, "beta": 116.53}, "sites": [["Be", "4c", 0.128, 0, 0.8702], ["Si", "4c", 0.1268, 0.4867, 0.3824], ["As", "2a", 0, 0.761, 0], ["P", "2b", 0, 0.2283, 0.5], ["P", "4c", 0.25, 0.2424, 0.2379]], "relaxed_in": "r²SCAN", "starting_structure": "a calculated one from the Open Quantum Materials Database"}, "ground_state": {"method": "r²SCAN", "program": "dft", "energy_above_hull_meV_per_atom": 4, "magnetic_order": "none"}, "notes_on_the_results": {"notes": ["The bands are r²SCAN's, corrected by a fit to HSE06's own levels at 66 k-points. Near the edges the fit misses a point that is left out of it by about 2 meV, on average.", "The bands have a gap of 1.63 eV, against a gap of 1.25 eV in r²SCAN with spin–orbit coupling.", "Within 0.3 eV of their bottom, the conduction bands have minima at the zone-boundary point k = (1, 0, 0) (one valley), at Γ (one valley, 0.11 eV higher) and at the zone-boundary point k = (1, 0, 0) (one valley, 0.26 eV higher). Here k is in the reciprocal axes of the conventional cell. Valleys with a barrier of under 15 meV between them count as one.", "The undoped values hang on the gap, and the coefficient above all on the assumption that electrons and holes have the same relaxation time. At 900 K they hold only for a perfect crystal, since a real one's defects can outnumber so few carriers. At 900 K the coefficient can be tens of μV/K off, since the sums count no state over 18 kT from the Fermi level. At 300 and 600 K the gap is too wide for the sums to give them.", "The highest power factor is sought among the dopings of 10¹⁷ to 10²¹ per cm³ that give the coefficient the carriers' own sign, and leave the Fermi level within 0.5 eV of the gap. At 300, 600 and 900 K it is still rising at one of those limits. At 300, 600 and 900 K its coefficient is under 100 μV/K in size, so the carriers' own conduction of heat would leave a poor thermoelectric."], "on_the_method": {"known_error": "In our only tests with gaps over 1 eV in r²SCAN, on three oxides and TiCoSb, whose gaps reach 2.2 eV, it fell short of all 14 measured coefficients, typically by a third."}}, "run_times": {"this_property": ["r²SCAN+SOC single point with band energies, 8 runs (8 atoms, 75 k-points): from 7 s (bands at 5 k-points) to 38 s (bands at 140 k-points) on 16 vCPUs, summing to 2.8 min.", "Gaussian-process model of a hybrid's correction to the bands, 3 runs: 2 to 4 s each on 4 vCPUs (AMD EPYC), summing to 9 s.", "HSE06+SOC single point with band energies, 2 runs (8 atoms, 48 k-points, light settings): 1.9 min (bands at 20 k-points) and 3.9 min (bands at 28 k-points) on 16 vCPUs.", "BoltzTraP2, band interpolation and Boltzmann transport (8 atoms, 14 bands, 616 irreducible k-points): 47 s on 4 vCPUs (AMD EPYC).", "BoltzTraP2, band interpolation and search for valleys (8 atoms, 14 bands, 616 irreducible k-points): 35 s on 4 vCPUs (AMD EPYC).", "Together these used 2.4 vCPU-hours."]}}